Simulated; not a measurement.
{"formula": "TlMnUS3", "space_group": "Cmcm", "property": "orbital make-up of the electronic states", "method": {"name": "r²SCAN, with Löwdin's projections of the states", "program": "our DFT code", "known_error": "In our tests on 61 crystals, our DFT code and VASP agreed within 0.05 eV on a centre and 1 point on a share nine times in ten, but another choice of orbitals often changes a share by 10 to 60% of itself, and typically moves a centre by 0.1 eV, or by 0.3 for an early metal's d and 0.7 for a metal's p."}, "notes": ["Our DFT code projects the states on free atoms' orbitals, made orthogonal by Löwdin's method, and our own script averages over energy, so counts and shares are approximate.", "A shell's centre is the mean energy of the middle 80% of its filled states, over all its element's atoms, and its marks are the means around their 10% and 90% points. Its count includes its share of the bonds, so a formally empty shell has one too.", "Energies are from the Fermi level, and states are counted down to −12 eV, or −17 for Tl 6s, Tl 6p, U 6d and S 3p. A shell may have gaps between its marks, so its centre is a mean and needn't be a level. Weight in a distant band can pull a mark far out, and the centre too.", "In reality the 5f states of U are much changed by spin–orbit coupling and by correlation, which are left out, so their figures are only a rough guide.", "Densities of states are of both spins, and are converged to about 5%, except beside narrow peaks and in dips. Those at the Fermi level are averaged over about 0.1 eV, so beside a steep edge they take in its tail.", "The rest of the states lies in shells that aren't named, such as most elements' outer s, or in no orbital, as between the atoms. Most metals' empty p shells aren't projected on, so their neighbours' counts and shares take in part of that weight.", "The d shell of U is wide enough to take in part of the neighbours' states, so its weight in the filled states and at the Fermi level can be too high.", "These states are calculated without spin–orbit coupling, which would split Tl 6p.", "The remaining notes are on the crystal's structure and ground state.", "A partly filled 5f shell has several states in r²SCAN, and a calculation can end in one that is up to 0.1 eV per atom above the lowest, with another gap and another ranking of the magnetic orders.", "The ground state's moments on uranium are the spins alone, without the orbital moments that spin–orbit coupling brings. The real moments on uranium, and their order, may be quite different, or they may vanish.", "r²SCAN puts the filled 5f levels of uranium too high and the empty ones too low, which can close a gap.", "Without a U, r²SCAN can turn an insulating sulfide or selenide with moments into a metal, as r²SCAN did GaV₄S₈ in our tests, though most such metals had no gap in HSE06 either.", "r²SCAN can give a metal moments that are too large, or that the real one lacks, and can choose the wrong order."], "caution": "The crystal's structure or ground state is in some doubt; see the notes after the results.", "values": {"filled_shells": {"Tl 6s": {"electrons_per_atom": 1.9, "centre_eV": -5.71, "lower_mark_eV": -6.9, "upper_mark_eV": -2.9}, "Tl 6p": {"electrons_per_atom": 0.8, "centre_eV": null, "lower_mark_eV": null, "upper_mark_eV": -2.0}, "Mn 3d": {"electrons_per_atom": 5.4, "centre_eV": -3.39, "lower_mark_eV": -5.0, "upper_mark_eV": -1.5}, "U 6d": {"electrons_per_atom": 2.2, "centre_eV": null, "lower_mark_eV": null, "upper_mark_eV": -2.0}, "U 5f": {"electrons_per_atom": 3.1, "centre_eV": -0.65, "lower_mark_eV": -3.1, "upper_mark_eV": -0.2}, "S 3p": {"electrons_per_atom": 4.6, "centre_eV": -3.83, "lower_mark_eV": -5.5, "upper_mark_eV": -2.2}}, "states_at_the_fermi_level_per_eV_per_atom": 0.22, "mean_states_per_eV_per_atom_in_ranges_from_the_fermi_level": {"−1.5 to 0 eV": 0.39, "−0.3 to 0 eV": 0.61, "0 to 0.3 eV": 0.14, "0 to 1.5 eV": 0.56}, "shares_at_the_fermi_level_percent": {"U 5f": 66, "Mn 3d": 13, "U 6d": 11, "S 3p": 6, "Tl 6p": 1, "the rest": 3}, "states_at_the_fermi_level_per_eV_per_atom_of_its_element": {"Tl 6s": 0.002, "Tl 6p": 0.015, "Mn 3d": 0.17, "U 6d": 0.14, "U 5f": 0.85, "S 3p": 0.027}}, "structure": {"cell": {"a": 4.061, "b": 14.008, "c": 10.784}, "sites": [["Tl", "4c", 0, 0.2566, 0.25], ["Mn", "4c", 0, 0.5414, 0.25], ["U", "4a", 0, 0, 0], ["S", "4c", 0, 0.9443, 0.25], ["S", "8f", 0, 0.3729, 0.5621]], "relaxed_in": "r²SCAN", "starting_structure": "a calculated one from the Alexandria database"}, "ground_state": {"method": "r²SCAN", "program": "our DFT code", "energy_above_hull_meV_per_atom": 47, "magnetic_order": "antiferromagnetic", "kind_of_order_is_decided_in_this_method": false}, "notes_on_the_results": {"notes": ["Part of Tl 6p lies far down, among the s bands, which pull its lower mark down to −13.4 eV, and can pull its centre too, which comes out at −5.31 eV, so neither is given as a value.", "Part of U 6d lies far down, among the s bands, which pull its lower mark down to −13.6 eV, and can pull its centre too, which comes out at −5.39 eV, so neither is given as a value.", "Within 1.5 eV of the Fermi level the density of states, per eV and atom and averaged over about 0.1 eV, is highest (1.85) at the upper end of that range. Unaveraged, it is under 0.002, as in a gap or a very light band, from about −1.22 to −0.62 eV.", "The remaining notes are on the crystal's structure and ground state.", "The magnetic order is undecided, since the lowest states are too close to rank with confidence."]}, "run_times": {"this_property": ["Our DFT code, r²SCAN single point with density of states (24 atoms, 108 k-points, 480-point k-mesh for the density of states, spin-polarised): 4.2 min on 16 vCPUs (Intel Xeon)."]}}